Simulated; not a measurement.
{"formula": "KGaI4", "space_group": "P2_1/c", "property": "electronic permittivity and Born charges", "method": {"name": "HSE06 perturbation theory, with the ions held, on the structure from r²SCAN+rVV10", "program": "dft", "known_error": "In our tests of HSE06 on 19 crystals without moments, the electronic permittivity was typically 2% from the measured one, and at worst 35% too low."}, "notes": ["The indices and the reflectance, at normal incidence, hold well below the gap and above the vibrations, and the polarisability is by Clausius and Mossotti's relation. A single permittivity is a mean over directions, and the single index and the reflectance follow from the mean electronic permittivity. The principal indices are listed lowest first, and the birefringence is their spread.", "Tensors have x along a and y in the plane of a and b, and a Born tensor is that of the atom at its site's listed position, with a row for each direction of the field. An element's sites are numbered in the structure's order.", "The structure's stability wasn't tested in HSE06.", "The values leave out spin–orbit coupling.", "The remaining notes are on the crystal's structure and ground state.", "The gap of a halide in r²SCAN+rVV10 is typically 25 to 35% too narrow, by our tests.", "With spin–orbit coupling a gap in r²SCAN+rVV10 is usually too narrow, so it needn't be nearer the real one than the gap without."], "caution": "The crystal's structure or ground state is in some doubt; see the notes after the results.", "values": {"electronic_permittivity": 3.47, "refractive_index": 1.86, "principal_refractive_indices": [1.841, 1.862, 1.882], "birefringence": 0.041, "reflectance_below_the_gap": 0.091, "electronic_polarisability_Å3_per_formula_unit": 27.0, "electronic_permittivity_tensor": [[3.41, 0, -0.05], [0, 3.47, 0], [-0.05, 0, 3.52]], "born_charges_e": [{"site": "K", "mean": 1.22, "tensor": [[1.35, -0.04, -0.08], [0, 1.06, -0.07], [0, -0.05, 1.24]]}, {"site": "Ga", "mean": 2.34, "tensor": [[2.31, -0.01, -0.09], [-0.01, 2.26, -0.02], [-0.06, -0.06, 2.45]]}, {"site": "I1", "mean": -0.9, "tensor": [[-0.94, -0.2, 0.36], [-0.24, -0.64, 0.19], [0.41, 0.14, -1.14]]}, {"site": "I2", "mean": -0.89, "tensor": [[-0.86, -0.06, -0.22], [-0.1, -0.53, -0.03], [-0.33, 0.01, -1.29]]}, {"site": "I3", "mean": -0.88, "tensor": [[-0.81, -0.2, -0.02], [-0.26, -1.15, -0.3], [-0.05, -0.29, -0.68]]}, {"site": "I4", "mean": -0.88, "tensor": [[-1.05, 0.35, 0.05], [0.33, -1.0, -0.18], [0.02, -0.18, -0.59]]}]}, "structure": {"cell": {"a": 8.053, "b": 7.803, "c": 16.067, "beta": 96.56}, "sites": [["K", "4e", 0.2403, -0.0055, 0.1419], ["Ga", "4e", 0.2578, 0.6393, 0.3613], ["I", "4e", 0.0798, 0.7335, 0.9689], ["I", "4e", 0.0758, 0.6026, 0.2202], ["I", "4e", 0.3626, 0.1567, 0.912], ["I", "4e", 0.4933, 0.6484, 0.8398]], "relaxed_in": "r²SCAN+rVV10", "starting_structure": "a measured one from the Crystallography Open Database"}, "ground_state": {"method": "r²SCAN+rVV10", "program": "dft", "energy_above_hull_meV_per_atom": 0, "magnetic_order": "none"}, "notes_on_the_results": {"notes": ["The remaining notes are on the crystal's structure and ground state.", "The ground state's band edges weren't searched for again with spin–orbit coupling, so its gap with that may be too wide."]}, "run_times": {"this_property": ["HSE06 single point (24 atoms, 9 k-points): 2.2 min on 16 vCPUs (Intel Xeon).", "HSE06 DFPT permittivity and Born charges with their ground state (24 atoms, 9 k-points, further k-points of its own for the field's response): 8.0 min on 32 vCPUs (Intel Xeon).", "Together these used 4.9 vCPU-hours."]}}